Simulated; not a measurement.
{"formula": "Na3VF6", "space_group": "P2_1/c", "property": "refractive index and optical absorption", "method": {"name": "r²SCAN+U by independent particles, moved to HSE06's gap, without excitons, local fields, phonons or spin–orbit coupling", "program": "dft", "known_error": "We have no test on magnets, and in our tests on 54 other crystals with direct gaps over 1.2 eV, it missed the refractive index measured below the gap by 3% on average."}, "notes": ["In a magnet one shift for all transitions is crude, and those within an ion's own shell, which colour many such crystals, are missing.", "The onsets share the error of HSE06's gap. In our tests on 44 magnetic insulators of 3d metals, HSE06 missed the measured gap, mostly an edge of absorption, by 0.7 eV on average, and was usually too wide.", "Coordinates of k are in the reciprocal axes of the conventional cell.", "The remaining notes are on the crystal's structure and ground state.", "In our tests on five chlorides and bromides, the gap in r²SCAN with a U was up to 1.5 eV too narrow. We have tested no fluoride, whose gap may be several eV too narrow.", "r²SCAN+U can choose the wrong magnetic order, or give one to a crystal that really has none."], "caution": "Some of these results are doubtful; see the notes after them.", "values": {"refractive_index_at_long_wavelengths": 1.41, "electronic_permittivity": 2.0, "refractive_index_at_589_nm": 1.42, "birefringence_at_long_wavelengths": 0.008, "birefringence_at_589_nm": 0.008, "abbe_number": 77, "onset_of_direct_absorption_at_1_per_μm_eV": 7.34, "onset_above_band_gap_eV": 3.62, "onset_of_direct_absorption_at_10_per_μm_eV": 7.6, "direct_absorption_at_589_nm_per_μm": 0, "efficiency_of_an_ideal_solar_cell_0.5_μm_thick_by_direct_absorption_percent": 0.1}, "structure": {"cell": {"a": 5.454, "b": 5.729, "c": 9.534, "beta": 124.1}, "sites": [["Na", "2a", 0, 0, 0], ["Na", "4e", 0.2225, 0.0635, 0.7443], ["V", "2d", 0.5, 0, 0.5], ["F", "4e", 0.1553, 0.18, 0.4443], ["F", "4e", 0.2563, 0.7199, 0.4257], ["F", "4e", 0.3956, 0.0584, 0.2711]], "relaxed_in": "r²SCAN+U (U = 1 eV on V)", "starting_structure": "a calculated one from the Materials Project"}, "ground_state": {"method": "r²SCAN+U", "program": "dft", "energy_above_hull_meV_per_atom": 0, "magnetic_order": "ferromagnetic", "kind_of_order_is_decided_in_this_method": false}, "notes_on_the_results": {"notes": ["Every transition is moved up by 1.82 eV, which makes the least direct gap 3.72 eV, as in HSE06. That is also its band gap.", "The transition across r²SCAN+U's least direct gap, at the zone-boundary point k = (0.5, 0.5, −0.5), is forbidden or nearly so: its Kane energy 2|p|²/m is under 0.01 eV. No transition at that point up to 3.0 eV higher has a mean Kane energy of 1 eV.", "Direct absorption that is under 1 per μm, but can still matter in a thick piece, begins at the least direct gap of 3.72 eV.", "Some polarisation reaches 1 per μm at 6.04 eV, but from 6.12 to 7.33 eV none does, and only at 7.35 eV do they all. The first polarisation lies along b and the last at 7° from c, 90° apart. In between, the strongest absorption falls back to 0.00 per μm, at 6.36 eV.", "Up to 11 eV, the mean ε₂, smoothed, has peaks of 0.64 at 7.9 eV, 0.56 at 9.1 eV and 2.3 at 10.2 eV.", "A weaker band lies below the main absorption, and the onset at 1 per μm may be either's.", "The remaining notes are on the crystal's structure and ground state.", "The magnetic order is undecided, since the lowest states are too close to rank with confidence."]}, "run_times": {"this_property": ["HSE06 single point with band energies (20 atoms, 36 k-points, bands at 9 k-points, spin-polarised): 89 s on 16 vCPUs (AMD EPYC).", "r²SCAN+U single point with independent-particle optics, 2 runs (20 atoms, 160 k-points, spin-polarised): 50 s (1 k-point for the optics, 38 empty bands) and 11 min (66 empty bands) on 16 vCPUs (AMD EPYC).", "Together these used 3.6 vCPU-hours."]}}